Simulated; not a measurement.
{"formula": "Ir3Sn2Ge2", "space_group": "C2/m", "property": "optical response and colour of a metal", "method": {"name": "r²SCAN", "program": "dft", "known_error": "In our tests on 21 metals, its reflectance near 633 nm missed the measured one by 4 percentage points in the median, but by 19 to 28 in copper, TiN and AuAl₂, and in an earlier test by 38 in VN."}, "notes": ["The spectrum is that of independent particles, without local fields or spin–orbit coupling. The free electrons' damping isn't calculated, but taken as 0.1 eV. The transitions between bands are smeared by 0.1 eV, and their lifetimes, which would smooth peaks and dips, are left out.", "A reflectance is a flat surface's at normal incidence, and the colour is that of its mirror reflection in daylight. They and ε are means over polarisations. The film is free-standing and has that mean ε, and the sunlight is AM1.5G. The sphere is far smaller than the wavelength, and a value for a range is a mean over photon energy.", "The lowest plasmon is taken as the first energy at which ε₁ rises through zero with an ε₂ under 2, or under 5 if that zero is sharp. The strongest peak of energy loss can lie far higher. Over 8 eV ε₁ often grazes zero, so the plasmon can be many eV wide, and another zero could have counted. Its energy hasn't been tested against measurement."], "values": {"unscreened_plasma_energy_of_free_electrons_eV": 4.49, "least_unscreened_plasma_energy_over_polarisations_eV": 3.09, "polarisation_of_plasmon_and_onset": "in the direction in which the crystal conducts best", "lowest_plasmon_eV": 18.17, "interband_onset_eV": null, "reflectance_percent": {"450 nm": 46, "550 nm": 50, "633 nm": 49, "650 nm": 49}, "permittivity_at_633_nm": {"ε1": 1.2, "ε2": 15}, "interband_ε2": {"0.5 eV": 64, "0.75 eV": 42, "1 eV": 29, "1.25 eV": 24, "1.5 eV": 21, "2 eV": 15, "3 eV": 13, "5 eV": 11}, "colour_CIELAB": {"L*": 76, "a*": -2, "b*": 3, "C*": 4}, "sunlight_absorbed_by_an_opaque_piece_percent": 43, "daylight_through_a_10_nm_film_percent": 29, "width_of_hyperbolic_range_eV": 0.0, "absorption_of_a_small_sphere_in_water_um2_per_um3": {"400 to 700 nm": 16, "700 to 1350 nm": 6.2}, "mean_interband_ε2_from_800_to_2500_nm": 33}, "structure": {"cell": {"a": 12.589, "b": 3.782, "c": 6.224, "beta": 118.94}, "sites": [["Ir", "2a", 0, 0, 0], ["Ir", "4i", 0.2622, 0, 0.1938], ["Sn", "4i", 0.3606, 0, 0.6842], ["Ge", "4i", 0.1014, 0, 0.7415]], "relaxed_in": "r²SCAN", "starting_structure": "a calculated one from the Alexandria database"}, "ground_state": {"method": "r²SCAN", "program": "dft", "energy_above_hull_meV_per_atom": 110, "magnetic_order": "none"}, "notes_on_the_results": {"notes": ["The free electrons' plasma energy is 4.49 eV (5.9 along b, 4.0 at 16° from c and 3.1 at 45° from a). The plasmon is given for light polarised in the direction in which the crystal conducts best. That polarisation's ε₁ first rises through zero at 3.09 eV, but with an ε₂ of 11 that is too damped to count as a plasmon. The lowest zero that is sharp, or has little loss, is the plasmon at 18.17 eV.", "For light polarised in the direction in which the crystal conducts best, the ε₂ of the transitions between bands is already over 1 at 0.3 eV, the lowest energy that is looked at, so no onset is given. A clear window, in which it stays under 1 just above the plasmon, is looked for only where the plasmon lies under 5 eV.", "At 633 nm, by axis, ε is −2.8 + 20i at 21° from c, −2.7 + 16i along b and 9.1 + 10i at 50° from a. Depending on the polarisation, the reflectance runs from 37 to 56%, a contrast of 20 points by the unrounded values.", "The absorption of a small sphere of it in water has no strong, clear peak between 0.5 and 5 eV, but rises to 46 μm² per μm³ by 5 eV. The sphere's plasmon needs ε₁ near −3.5 and a small ε₂.", "From 1.01 eV to 3.08 eV, ε₁ is negative for one polarisation and positive for another, and that is the widest of several such stretches. But to count as hyperbolic it has to be larger in size than ε₂ in both, and no such range is 0.05 eV wide. Within that stretch it comes nearest at 1.72 eV, where ε is −7.7 + 16i along b and 4.7 + 9.9i at 50° from a."]}, "run_times": {"this_property": ["r²SCAN single point with independent-particle optics (7 atoms, 480 k-points, 240-point k-mesh for the optics, 110 bands, k·p interpolation between the k-points): 2.0 min on 4 vCPUs (Intel Xeon)."]}}